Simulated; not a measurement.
{"formula": "MnFe3O5", "space_group": "Cmcm", "property": "electric field gradients and quadrupole couplings", "method": {"name": "r²SCAN+U (U = 1.7 eV on Mn and 2.5 eV on Fe)", "program": "dft", "known_error": "In our tests on 74 crystals, none a known magnet or with a U, 83 quadrupole couplings lay typically 10% from the measured ones, but small ones can be far off, and in four salts with nearly degenerate d orbitals Fe's Mössbauer splittings were mostly 1.6 to 3 times too large."}, "notes": ["The gradients are for atoms at rest. Vzz is the tensor's principal value of largest size. A coupling is the size of eQVzz/h, for the isotope's tabulated quadrupole moment Q (Stone, IAEA, INDC(NDS)-0833, 2021). A site's number counts its element's sites in the structure's order.", "The gradients are those of the magnetic state, whose order, uneven filling of the orbitals or slight distortion can give a site a gradient or an asymmetry that the structure's symmetry forbids. Where it makes a site's atoms differ, the largest is given. An NQR line leaves out the hyperfine field of that order, which would split it.", "The remaining notes are on the crystal's structure and ground state.", "In our tests on oxides, the gap in r²SCAN with a U missed measured ones by 0.5 eV on average, and was about as often too wide as too narrow.", "r²SCAN+U can choose the wrong magnetic order, or give one to a crystal that really has none."], "caution": "Some of these results are doubtful; see the notes after them.", "structure": {"cell": {"a": 2.947, "b": 9.951, "c": 12.567}, "sites": [["Mn", "4c", 0, 0.4868, 0.25], ["Fe", "4a", 0, 0, 0], ["Fe", "8f", 0, 0.2622, 0.6127], ["O", "4c", 0, 0.8319, 0.25], ["O", "8f", 0, 0.0983, 0.1411], ["O", "8f", 0, 0.3501, 0.0475]], "relaxed_in": "r²SCAN+U (U = 1.7 eV on Mn and 2.5 eV on Fe)", "starting_structure": "a calculated one from the Open Quantum Materials Database"}, "values": {"sites": {"Mn": {"Vzz_1e21_V_per_m2": 5.35, "asymmetry": 0.39, "Vzz_axis": "along c", "isotope": "55Mn", "quadrupole_coupling_size_MHz": 42.7, "highest_NQR_line_MHz": 12.4}, "Fe1": {"Vzz_1e21_V_per_m2": 11.8, "asymmetry": 0.19}, "Fe2": {"Vzz_1e21_V_per_m2": -1.64, "asymmetry": 0.81}, "O1": {"Vzz_1e21_V_per_m2": -2.99, "asymmetry": 0.18, "isotope": "17O", "quadrupole_coupling_size_MHz": 1.85, "highest_NQR_line_MHz": 0.552}, "O2": {"Vzz_1e21_V_per_m2": -2.33, "asymmetry": 0.7, "isotope": "17O", "quadrupole_coupling_size_MHz": 1.44, "highest_NQR_line_MHz": 0.401}, "O3": {"Vzz_1e21_V_per_m2": -2.04, "asymmetry": 0.2, "isotope": "17O", "quadrupole_coupling_size_MHz": 1.27, "highest_NQR_line_MHz": 0.377}}}, "ground_state": {"method": "r²SCAN+U", "program": "dft", "energy_above_hull_meV_per_atom": 52, "magnetic_order": "antiferromagnetic", "kind_of_order_is_decided_in_this_method": false}, "notes_on_the_results": {"notes": ["By Löwdin's projections, Mn's d orbitals hold 5.23 electrons, and dxy + dx²−y² − (dxz + dyz)/2 − dz² is +0.03, with z along the axis of Vzz. These counts move charge from anions to cations, so they compare only between sites with like neighbours, and to about 0.03 electron. A positive imbalance makes Vzz more positive, but uneven p orbitals, which aren't counted, often outweigh it.", "Where the asymmetry is near 1, Vzz's sign and axis say little.", "The remaining notes are on the crystal's structure and ground state.", "The lowest calculated mixture of competing phases rests on the fitted energy of Fe, with which that metal's compounds are usually off by 0.1 eV for each of its atoms, and seldom by over 0.3. Alloys and other metal-rich compounds of Fe are left out in r²SCAN+U, and one of them might lower the mixture.", "The magnetic order is undecided, since the lowest states are too close to rank with confidence.", "The gap depends on the order: in r²SCAN+U and on the same k-points, another state, with a net moment of 1.0 μB per formula unit, has a gap that is 0.69 eV narrower.", "In its magnetic order, a distortion strains the crystal by up to 0.3% and shifts atoms by up to 0.04 Å, which is averaged out in the structure that is given.", "The electrons with a U may settle in several states, and this is the lowest that a search found in this cell."]}, "run_times": {"this_property": ["r²SCAN+U single point with electric field gradients (36 atoms, 162 k-points, spin-polarised): 74 s on 16 vCPUs (AMD EPYC).", "r²SCAN+U single point (36 atoms, 162 k-points, spin-polarised): 2.0 min on 16 vCPUs (AMD EPYC).", "Together these used 51 vCPU-minutes."]}}